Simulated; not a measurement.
{"formula": "La2Rh5Zn2Bi", "space_group": "P4/mbm", "property": "plasma frequency and Fermi velocity", "method": {"name": "r²SCAN", "program": "The DFT code and BoltzTraP2 26.3.1", "known_error": "In our tests on 28 metals, its plasma frequencies missed the measured ones by 13% in the median and were mostly too high, most of all in the magnets Fe and FeSn, at 1.7 and 2.6 times the measured."}, "notes": ["BoltzTraP2 interpolated the bands from 72 irreducible k-points. The sums over the Fermi surface are at 300 K, without spin–orbit coupling. The plasma frequency is Drude's, unscreened. All electrons are taken to have one mean free path λ, which isn't calculated. Correlations that make electrons heavier are left out."], "structure": {"cell": {"a": 9.86, "c": 3.744}, "sites": [["La", "4g", 0.1772, 0.6772, 0], ["Rh", "2c", 0, 0.5, 0.5], ["Rh", "8j", 0.0691, 0.2143, 0.5], ["Zn", "4g", 0.381, 0.881, 0], ["Bi", "2a", 0, 0, 0]], "relaxed_in": "r²SCAN", "starting_structure": "a calculated one from the Alexandria database"}, "values": {"plasma_frequency_eV": 3.42, "rms_fermi_velocity_1e5_m_per_s": 4.76, "resistivity_times_mean_free_path_1e-16_ohm_m2": 21.1, "lowest_plasma_frequency_eV": 2.75, "highest_plasma_frequency_eV": 4.46, "resistivity_times_mean_free_path_along_best_axis_1e-16_ohm_m2": 13.2, "resistivity_times_mean_free_path_along_worst_axis_1e-16_ohm_m2": 30.3}, "ground_state": {"method": "r²SCAN", "program": "dft", "energy_above_hull_meV_per_atom": 58, "magnetic_order": "none"}, "notes_on_the_results": {"notes": ["The plasma frequency is 2.75 eV in the ab plane and 4.46 along c, with a root mean square of 3.42. On their own k-mesh, these sums have 0.36 states per eV and atom at the Fermi level.", "The resistivity times λ is 30.3 × 10⁻¹⁶ Ω m² in the ab plane and 13.2 along c, with a harmonic mean of 21.1."]}, "run_times": {"this_property": ["r²SCAN single point with band energies, 3 runs (20 atoms, 112 k-points): from 13 s (bands at 72 k-points) to 53 s (bands at 320 k-points) on 16 vCPUs, summing to 1.7 min.", "BoltzTraP2, band interpolation and Boltzmann transport, 2 runs (20 atoms, 11 bands): 3 s (36 irreducible k-points) and 3 s (72 irreducible k-points) on 4 vCPUs (Intel Xeon).", "Together these used 28 vCPU-minutes."]}}